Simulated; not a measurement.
{"formula": "BaLaAuSeS2", "space_group": "Cmcm", "property": "point defect", "of": {"defect": "N on S's site"}, "method": {"name": "r²SCAN+rVV10 supercell at one k-point, searched from several starting structures in PBEsol, corrected for its size, and set against HSE06's band edges", "program": "VASP 6.6.1, with our DFT code for the band edges and the permittivity, and pydefect 0.10.1 for the correction", "known_error": "Twenty-four acceptors' levels were 0.26 eV from measured ones on average, and mostly too deep; formation energies were 0.5 eV off for Schottky and Frenkel pairs, nearly all in halides, and a like calculation of neutral oxygen vacancies was 0.8 eV off."}, "notes": ["Charges from +1 to −1 were calculated, in a supercell of 60 atoms whose images lie 10.9 Å apart. There, at one mean-value k-point, away from Γ, VASP relaxed twelve defect structures with PBEsol, and then, with r²SCAN+rVV10, the best at each charge that the defect held. A relaxation stops, often at its first step in the second functional, once it is predicted to gain under 4 meV more in the first or 8 meV in the second, and that gain is counted. One that runs out of steps may have up to 50 meV left. The size correction (after Kumagai and Oba) uses a static permittivity of 12.2 to 19.1 by axis.", "N₂ is taken as no richer than at 1000 K and 1 bar, and all else is at 0 K.", "The remaining notes are on the crystal's structure and ground state.", "The gap in r²SCAN+rVV10 is typically 20 to 30% too narrow, by our tests."], "caution": "Some of these results are doubtful; see the notes after them.", "values": {"host_band_gap_eV": 2.43, "stable_charges": [1, -1], "further_charges_may_be_stable": true, "transition_levels": [{"charges": "+1/-1", "above_valence_band_eV": 0.7, "below_conduction_band_eV": 1.73}], "formation_energy_with_fermi_level_at_valence_band_top_eV": {"+1": 3.44, "-1": 4.84}, "formation_energy_with_fermi_level_in_mid_gap_eV": 3.63, "growth_for_these_energies": {"favours_the_defect": "most", "chemical_potentials_from_elements_at_0_K_eV": {"N": -1.03, "S": -0.39}, "in_equilibrium_with": ["the phases into which the crystal would decompose, in its place", "N₂ gas at 1000 K and 1 bar", "solid BaSe from the Materials Project", "solid LaS₂ from the Materials Project", "solid BaLa₂S₄ from the Materials Project", "solid LaSeS from the Materials Project"]}}, "structure": {"cell": {"a": 4.231, "b": 13.939, "c": 10.941}, "sites": [["Ba", "4c", 0, 0.2414, 0.25], ["La", "4a", 0, 0, 0], ["Au", "4c", 0, 0.5334, 0.25], ["Se", "4c", 0, 0.9139, 0.25], ["S", "8f", 0, 0.3636, 0.5637]], "relaxed_in": "r²SCAN+rVV10", "starting_structure": "a calculated one from the Open Quantum Materials Database"}, "ground_state": {"method": "r²SCAN+rVV10", "program": "our DFT code", "energy_above_hull_meV_per_atom": 44, "magnetic_order": "none"}, "notes_on_the_results": {"notes": ["Aligned by the mean electrostatic potential, HSE06's valence-band top lies 0.32 eV below r²SCAN+rVV10's, and its conduction-band bottom 0.16 eV above r²SCAN+rVV10's, whose gap is 1.95 eV with the supercell's settings. These values leave out spin–orbit coupling, which narrows the ground state's gap by 0.02 eV. Unless it is said below, a deep level stays put while those edges move, so its depth changes by that edge's shift.", "The level (+1/−1) takes more than one electron at once, but there the charge 0 lies 0.01 eV higher with its hole self-trapped (and its self-interaction taken out), so near that a negative U isn't shown.", "At a charge of −1, it has 1 Au at 2.05 Å and 2 La at 2.26 Å, where S had 1 Au at 2.49 Å, 2 La at 2.93 Å and 2 Ba at 3.28 Å (of which 2 Ba are now 3.89 to 3.94 Å away), and lies 0.7 Å off the site. At a charge of +1, it has 1 S at 1.79 Å, 1 Au at 2.10 Å and 2 La at 2.40 Å, where S had 1 Au at 2.49 Å, 2 La at 2.93 Å and 2 Ba at 3.28 Å (of which 2 Ba are now 4.71 Å away), and lies 1.6 Å off the site.", "These energies put the crystal 44 meV per atom above its competing phases of other formulas, so it is taken as level with them, which narrows the chemical potentials' range or fixes them.", "The following capture's numbers are only for information, and aren't settled, since one of its two states is never stable. At a charge of 0 the defect can capture an electron from the conduction-band bottom, which frees 1.74 eV. The atoms then move, by 4.5 amu^½ Å in mass-weighted distance, and give 0.54 eV to phonons, so the emission peaks at 1.20 eV. Of that relaxation, 0.17 eV is the correction for the cell's size, mostly for the ions' polarisation beyond it. The motion and its forces are only those within the cell. By the forces that set off that motion, the phonons' mean energy is 32 meV, and so the Huang–Rhys factor is 17. That makes the band 0.31 eV wide at half its height in the cold, and 0.42 eV at 300 K. The two states' parabolas cross 0.68 eV up, which is the classical barrier to capture without light. Any error in HSE06's gap passes into these energies. This capture is at the level (0/−1), 0.69 eV above the valence-band top and 1.74 eV below the conduction-band bottom. That isn't among the levels above, since the state at a charge of 0 misses being stable by 0.01 eV where it comes nearest. In that state the hole traps itself. 44% of its orbital is on one N, with 25% on one Au and 14% in all on two La nearby. The N's bond to Au, of 2.05 Å, shortens by 0.07 Å, and its 2 bonds to La, of 2.26 Å, lengthen by 0.13 Å.", "Much of the conduction-band bottom lies on La, whose 4f levels r²SCAN+rVV10 misplaces, so the defect's levels are less sure than usual.", "With the Fermi level at the valence-band top, the formation energy is 4.15 eV at a charge of 0. By these runs that charge is never stable.", "Only the nearest neighbours are listed, so longer bonds may be left out. HSE06 often makes so wide a gap too narrow, by a few tenths of an eV or, in the widest, by over 2 eV, so levels may lie further from one edge or both than is given, and one just inside the true gap may be missed. The edges' error also passes into the formation energies of charged states, and of those with a shallow or localised carrier."]}, "run_times": {"this_property": ["Our DFT code, r²SCAN single point, 2 runs (12 atoms): 14 s (48 k-points) and 22 s (144 k-points) on 4 vCPUs (AMD EPYC).", "Our DFT code, r²SCAN single point with band energies (12 atoms, 48 k-points, bands at 52 k-points): 9 s on 16 vCPUs (AMD EPYC).", "Our DFT code, r²SCAN single point with band energies, 2 runs (12 atoms, 48 k-points, bands at 8 k-points): 10 to 19 s each on 4 vCPUs (AMD EPYC).", "Our DFT code, HSE06 single point with band energies (12 atoms, 48 k-points, bands at 2 k-points): 3.4 min on 16 vCPUs (AMD EPYC).", "Our DFT code, r²SCAN single point with band energies (12 atoms, 81 k-points, bands at 4 k-points): 12 s on 4 vCPUs (AMD EPYC).", "Our DFT code, r²SCAN DFPT Γ-point phonons, permittivity and Born charges with their ground state (12 atoms, 81 k-points, further k-points of its own for the field's response): 57 s on 16 vCPUs (AMD EPYC).", "pydefect, finite-size charge corrections, 16 runs: 2 to 4 s each on 4 vCPUs, summing to 40 s.", "Its runs, timed or not, include those on the perfect crystal, and any on an element, but not those behind its hull of competing phases."]}}